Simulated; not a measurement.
{"formula": "Ca2Ir2B", "space_group": "Immm", "property": "vacancy", "of": {"defect": "Ca vacancy", "charge": 0}, "method": {"name": "r²SCAN supercell, relaxed in a fixed cell", "program": "dft", "known_error": "In 25 pure metals the vacancy's energy was 0.3 eV from the measured one on average and up to 1.1 eV off; no alloy or metallic compound was checked, and of magnetic compounds only two oxides, whose O vacancies were 0.3 and 0.9 eV too high."}, "notes": ["It is in a supercell of 60 atoms that repeats every 11.0 Å.", "In the compound the chemical potential of Ca is at most its element's, and wherever it is lower, the vacancy costs less by as much.", "The values leave out spin–orbit coupling."], "values": {"formation_energy_with_its_atom_put_in_its_element_eV": 1.7, "the_same_with_no_atom_moved_eV": 2.17, "element_as": "fcc Ca (space group Fm-3m)", "change_of_net_moment_muB": 0.0}, "structure": {"cell": {"a": 3.24, "b": 6.015, "c": 9.177}, "sites": [["Ca", "4i", 0, 0, 0.296], ["Ir", "4g", 0, 0.2273, 0], ["B", "2b", 0, 0.5, 0.5]], "relaxed_in": "r²SCAN", "starting_structure": "a calculated one from the Alexandria database"}, "ground_state": {"method": "r²SCAN", "program": "dft", "energy_above_hull_meV_per_atom": 90, "magnetic_order": "none"}, "notes_on_the_results": {"notes": ["Relaxing moves the nearest atoms: 6 Ir by 0.05 Å outwards; 4 B by 0.05 Å outwards on average; 6 Ca by 0.08 to 0.35 Å inwards.", "A learned potential (PET-OMat) gave DFT its first guess, and found no other low minimum by pushing the atoms around this vacancy. From the undistorted crystal, DFT reached the same energy."]}, "run_times": {"this_property": ["The learned potential PET-OMat, relaxations of a supercell with a vacancy (59 atoms, 1 defect position): 22 s on 16 vCPUs (Intel Xeon).", "r²SCAN relaxation in a fixed cell, 3 runs (16 k-points): from 33 s (59 atoms, 5 steps) to 70 s (60 atoms, 5 steps) on 16 vCPUs, summing to 2.8 min.", "r²SCAN single point, 7 runs: from 18 s (59 atoms, 16 k-points) to 2.3 min (59 atoms, 189 k-points) on 16 vCPUs, summing to 8.6 min.", "r²SCAN single point (5 atoms, 192 k-points): 7 s on 4 vCPUs (Intel Xeon).", "Together these used 3.2 vCPU-hours.", "Its runs, timed or not, include those on the perfect crystal, but not any shared ones behind its element's energy."]}}